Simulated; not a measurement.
{"formula": "C6H10O2S", "space_group": "Pnma", "property": "Bader charges", "method": {"name": "r²SCAN+rVV10, with Bader's analysis of the density", "program": "our DFT code", "known_error": "In our tests on over 100 crystals, our DFT code's and VASP's mean charges of an element differed by 0.01 e in the median, and by about 0.3 e at most, in perchlorates, where our DFT code's match a calculation with all the electrons."}, "notes": ["Sites are numbered by element in the order of the structure's list, and are given only where an element's atoms differ by 0.05 e or more.", "A Bader charge is not an oxidation state: in a salt it's usually smaller, and in an alloy it also counts how the atoms share the space.", "Our own script averages the atoms' charges, and gives any maximum of the density on a bond between two like atoms of a non-metal or metalloid to those atoms.", "The remaining notes are on the crystal's structure and ground state.", "In a crystal of molecules, the gap in r²SCAN+rVV10 was typically 35 to 45% narrower than by G₀W₀ in our tests."], "structure": {"cell": {"a": 12.214, "b": 7.423, "c": 7.373}, "sites": [["C", "4c", 0.0641, 0.25, 0.0954], ["C", "4c", 0.0984, 0.25, 0.2935], ["C", "4c", 0.3576, 0.25, 0.9142], ["C", "4c", 0.4035, 0.25, 0.6157], ["C", "4c", 0.4396, 0.25, 0.4246], ["C", "4c", 0.4511, 0.25, 0.7798], ["H", "4c", 0.0376, 0.25, 0.6877], ["H", "4c", 0.1873, 0.25, 0.3072], ["H", "8d", 0.0668, 0.1311, 0.3637], ["H", "8d", 0.0982, 0.1319, 0.0267], ["H", "8d", 0.0957, 0.6325, 0.8555], ["H", "8d", 0.1528, 0.6286, 0.496], ["O", "8d", 0.2102, 0.0839, 0.6897], ["S", "4c", 0.2709, 0.25, 0.7148]], "relaxed_in": "r²SCAN+rVV10", "starting_structure": "a measured one from the Crystallography Open Database"}, "values": {"mean_charges_e": {"C": -0.06, "H": 0.05, "O": -1.37, "S": 2.57}, "charges_of_unlike_sites_e": {"C1": 0.04, "C2": 0.0, "C3": -0.17, "C4": -0.22, "C5": 0.03, "C6": -0.04, "H1": 0.15, "H2": 0.03, "H3": 0.0, "H4": 0.01, "H5": 0.06, "H6": 0.12}, "mean_basin_volumes_Å3": {"C": 9.9, "H": 6.3, "O": 18.4, "S": 7.5}}, "ground_state": {"method": "r²SCAN+rVV10", "program": "our DFT code", "energy_above_hull_meV_per_atom": 211, "magnetic_order": "none"}, "notes_on_the_results": {"notes": ["The remaining notes are on the crystal's structure and ground state.", "Its volume ends 9% smaller than in the measured structure from which it began. The calculation leaves out thermal and zero-point expansion."]}, "run_times": {"this_property": ["Our DFT code, r²SCAN+rVV10 single point with Bader charges (76 atoms, 75 k-points): 47 s on 16 vCPUs (Intel Xeon)."]}}